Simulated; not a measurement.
{"formula": "Ba2YTaS6", "space_group": "Fm-3m", "property": "orbital make-up of the electronic states", "method": {"name": "r²SCAN+rVV10, with Löwdin's projections of the states", "program": "our DFT code", "known_error": "In our tests on 61 crystals, our DFT code and VASP agreed within 0.05 eV on a centre and 1 point on a share nine times in ten, but another choice of orbitals often changes a share by 10 to 60% of itself, and typically moves a centre by 0.1 eV, or by 0.3 for an early metal's d and 0.7 for a metal's p."}, "notes": ["Our DFT code projects the states on free atoms' orbitals, made orthogonal by Löwdin's method, and our own script averages over energy, so counts and shares are approximate.", "A shell's centre is the mean energy of the middle 80% of its filled states, over all its element's atoms, and its marks are the means around their 10% and 90% points. Its count includes its share of the bonds, so a formally empty shell has one too.", "Energies are from the valence-band top, and states are counted down to −17 eV. A shell may have gaps between its marks, so its centre is a mean and needn't be a level. Weight in a distant band can pull a mark far out, and the centre too.", "The shares of the highest filled and the lowest empty state are means over any states that are degenerate with them. Those within 0.3 eV can differ, since a flatter band nearby can outweigh that state.", "The rest of the states lies in shells that aren't named, such as most elements' outer s, or in no orbital, as between the atoms. Most metals' empty p shells aren't projected on, so their neighbours' counts and shares take in part of that weight.", "The empty d shell of Ba is projected on for the shares, and not for the counts.", "The d shells of Ba and Y are wide enough to take in part of the neighbours' states, so their weight in the filled states can be too high.", "These states are calculated without spin–orbit coupling, which would split Ba 5p and Ta 5d."], "caution": "The crystal's structure or ground state is in some doubt; see the notes after the results.", "values": {"filled_shells": {"Ba 5p": {"electrons_per_atom": 6.0, "centre_eV": -12.96, "lower_mark_eV": -13.3, "upper_mark_eV": -12.2}, "Y 4d": {"electrons_per_atom": 2.1, "centre_eV": null, "lower_mark_eV": null, "upper_mark_eV": -1.3}, "Ta 5d": {"electrons_per_atom": 3.5, "centre_eV": null, "lower_mark_eV": null, "upper_mark_eV": -2.7}, "S 3p": {"electrons_per_atom": 4.9, "centre_eV": -2.32, "lower_mark_eV": -4.1, "upper_mark_eV": -0.7}}, "shares_within_0.3_eV_of_the_valence_band_top_percent": {"S 3p": 96, "Ba 5d": 3, "the rest": 1}, "shares_within_0.3_eV_of_the_conduction_band_bottom_percent": {"Ta 5d": 58, "Y 4d": 21, "S 3p": 10, "Ba 5d": 6, "the rest": 5}, "shares_of_the_highest_filled_state_percent": {"S 3p": 99, "the rest": 1}, "shares_of_the_lowest_empty_state_percent": {"Ta 5d": 54, "Y 4d": 28, "Ba 5d": 8, "S 3p": 6, "the rest": 4}}, "structure": {"cell": {"a": 10.07}, "sites": [["Ba", "8c", 0.25, 0.25, 0.25], ["Y", "4a", 0, 0, 0], ["Ta", "4b", 0.5, 0.5, 0.5], ["S", "24e", 0.2604, 0, 0]], "relaxed_in": "r²SCAN+rVV10", "starting_structure": "a calculated one from the Open Quantum Materials Database"}, "ground_state": {"method": "r²SCAN+rVV10", "program": "our DFT code", "energy_above_hull_meV_per_atom": 76, "magnetic_order": "none"}, "notes_on_the_results": {"notes": ["Part of Y 4d lies far down, among the s bands, which pull its lower mark down to −12.1 eV, and can pull its centre too, which comes out at −4.08 eV, so neither is given as a value.", "Part of Ta 5d lies far down, among the s bands, which pull its lower mark down to −10.9 eV, and can pull its centre too, which comes out at −4.29 eV, so neither is given as a value.", "The highest energy at which Ba 5p holds most of the states is −12.57 eV, with no empty range between that and the next filled states.", "The remaining notes are on the crystal's structure and ground state.", "At its size, the gap in r²SCAN+rVV10 is typically 20 to 40% too narrow, by our tests, and can be under half the real one."]}, "run_times": {"this_property": ["Our DFT code, r²SCAN+rVV10 single point with density of states, 2 runs (10 atoms, 5×5×5 k-mesh, 10×10×10 k-mesh for the density of states): 11 to 13 s each on 16 vCPUs (AMD EPYC).", "Of these, the runs added for the analysis of the shells (methods run: r²SCAN+rVV10) used 3.5 vCPU-minutes.", "Of these, the runs added for the analysis of the band edges (methods run: r²SCAN+rVV10) used 2.9 vCPU-minutes.", "A calculation may also rest on runs that weren't added for it."]}}